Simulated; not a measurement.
{"formula": "Fe4Ni7Cu", "space_group": "P-1", "property": "orbital make-up of the electronic states", "method": {"name": "r²SCAN, with Löwdin's projections of the states", "program": "our DFT code", "known_error": "In our tests on 61 crystals, our DFT code and VASP agreed within 0.05 eV on a centre and 1 point on a share nine times in ten, but another choice of orbitals often changes a share by 10 to 60% of itself, and typically moves a centre by 0.1 eV, or by 0.3 for an early metal's d and 0.7 for a metal's p."}, "notes": ["Our DFT code projects the states on free atoms' orbitals, made orthogonal by Löwdin's method, and our own script averages over energy, so counts and shares are approximate.", "A shell's centre is the mean energy of the middle 80% of its filled states, over all its element's atoms, and its marks are the means around their 10% and 90% points. Its count includes its share of the bonds, so a formally empty shell has one too.", "Energies are from the Fermi level, and states are counted down to −12 eV. A shell may have gaps between its marks, so its centre is a mean and needn't be a level. Weight in a distant band can pull a mark far out, and the centre too.", "Densities of states are of both spins, and are converged to about 5%, except beside narrow peaks and in dips. Those at the Fermi level are averaged over about 0.1 eV, so beside a steep edge they take in its tail.", "The rest of the states lies in shells that aren't named, such as most elements' outer s, or in no orbital, as between the atoms. Most metals' empty p shells aren't projected on, so their neighbours' counts and shares take in part of that weight.", "The remaining notes are on the crystal's structure and ground state.", "r²SCAN puts the magnetic metals Cr, Fe and Co too low in energy beside many of their compounds, so one that has been made can seem unstable, most of all where that element is among its competing phases.", "r²SCAN can give a metal moments that are too large, or that the real one lacks, and can choose the wrong order."], "structure": {"cell": {"a": 4.368, "b": 4.98, "c": 6.569, "alpha": 78.55, "beta": 71.9, "gamma": 89.77}, "sites": [["Fe", "2i", 0.1791, 0.9243, 0.3287], ["Fe", "2i", 0.3237, 0.3383, 0.6669], ["Ni", "1a", 0, 0, 0], ["Ni", "2i", 0.1691, 0.4162, 0.3377], ["Ni", "2i", 0.3294, 0.8364, 0.6641], ["Ni", "2i", 0.4996, 0.2505, 0.9965], ["Cu", "1c", 0, 0.5, 0]], "relaxed_in": "r²SCAN", "starting_structure": "a calculated one from the Alexandria database"}, "values": {"filled_shells": {"Fe 3d": {"electrons_per_atom": 6.7, "centre_eV": -3.28, "lower_mark_eV": -5.2, "upper_mark_eV": -1.1}, "Ni 3d": {"electrons_per_atom": 8.8, "centre_eV": -2.32, "lower_mark_eV": -4.3, "upper_mark_eV": -0.9}, "Cu 3d": {"electrons_per_atom": 9.7, "centre_eV": -3.28, "lower_mark_eV": -4.7, "upper_mark_eV": -1.6}}, "states_at_the_fermi_level_per_eV_per_atom": 0.71, "mean_states_per_eV_per_atom_in_ranges_from_the_fermi_level": {"−1.5 to 0 eV": 1.33, "−0.3 to 0 eV": 0.73, "0 to 0.3 eV": 0.76, "0 to 1.5 eV": 0.77}, "shares_at_the_fermi_level_percent": {"Ni 3d": 50, "Fe 3d": 31, "Cu 3d": 3, "the rest": 16}, "states_at_the_fermi_level_per_eV_per_atom_of_its_element": {"Fe 3d": 0.66, "Ni 3d": 0.61, "Cu 3d": 0.23}}, "ground_state": {"method": "r²SCAN", "program": "our DFT code", "energy_above_hull_meV_per_atom": 78, "magnetic_order": "ferromagnetic"}, "notes_on_the_results": {"notes": ["Within 1.5 eV of the Fermi level the density of states, per eV and atom and averaged over about 0.1 eV, is highest (2.87) at −1.35 eV. Within 1.5 eV of the Fermi level it is lowest (0.64) at +1.30 eV."]}, "run_times": {"this_property": ["Our DFT code, r²SCAN single point with density of states (12 atoms, 378 k-points, 2,464-point k-mesh for the density of states, spin-polarised): 3.6 min on 16 vCPUs (AMD EPYC)."]}}